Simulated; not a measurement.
{"formula": "Cu7Si", "space_group": "Fm-3m", "property": "surface energy and work function", "of": {"face": "(1 1 0)", "terminations": ["2 Cu (out of Cu3Si), with 4 Cu at 1.27 Å beneath it as cut", "CuSi (out of Cu3Si), with 4 Cu at 1.27 Å beneath it as cut"]}, "method": {"name": "r²SCAN on a slab", "program": "dft", "known_error": "In our r²SCAN tests, work functions were 0.2 eV too low on average and up to 0.7 (37 faces of 16 crystals), and five elements' mean surface energies within 21% of measurement; compounds' are untested."}, "notes": ["The surface stress is rough: in our test on one face of a metal, it went from 0.8 to 1.9 N/m with the mesh and the thickness.", "The cut shares one plane's atoms unevenly between the two sides, and a face that ends in a whole plane can have very different values.", "The cut breaks 49.6 Cu–Cu (2.53 Å) and 16.5 Cu–Si (2.53 Å) bonds per nm², for the two new faces together.", "The slab's two sides differ, so its energy and stress are their means, and any pair of numbers is in the order of the terminations.", "The slab is bare and stoichiometric. A learned potential (PET-OMat) chose its cut and starting positions, from which r²SCAN relaxed it, with its middle held. A reconstruction may have been missed, and no other thickness was tried."], "structure": {"cell": {"a": 7.167}, "sites": [["Cu", "4a", 0, 0, 0], ["Cu", "24d", 0, 0.25, 0.25], ["Si", "4b", 0.5, 0.5, 0.5]], "relaxed_in": "r²SCAN", "starting_structure": "a calculated one from the Alexandria database", "slab": {"atoms": 40, "thickness_A": 12.7, "surface_cell": {"a": 5.07, "b": 7.17, "gamma": 90.0}}}, "values": {"mean_surface_energy_J_per_m2": 1.71, "work_function_eV": [4.68, 4.81], "mean_tensile_surface_stress_averaged_over_directions_N_per_m": 2.0, "outer_atoms_move_out_from_slab_middle_A": [{"Cu": {"least": -0.21, "greatest": -0.11}}, {"Cu": -0.08, "Si": -0.23}]}, "ground_state": {"method": "r²SCAN", "program": "dft", "energy_above_hull_meV_per_atom": 12, "magnetic_order": "none"}, "notes_on_the_results": {"notes": ["Another cut of this face gives 1.72 J/m², as the mean of its two sides.", "Another cut of this face gives 1.72 J/m²."]}, "run_times": {"this_property": ["The learned potential PET-OMat, first guess at the structure, which DFT may not use (8 atoms): 11 s on 4 vCPUs (Intel Xeon).", "The learned potential PET-OMat, screening and relaxations of candidate slabs, 3 runs (at most 112 atoms): from 32 s (1 face) to 67 s (7 faces) on 16 vCPUs (AMD EPYC), summing to 2.2 min.", "r²SCAN relaxation in a fixed cell, 2 runs (24 atoms, 64 k-points, cell with vacuum, 4 steps): 59 to 86 s each on 4 vCPUs (Intel Xeon).", "r²SCAN relaxation in a fixed cell, 3 runs (40 atoms, 48 k-points, cell with vacuum, 4 steps): 53 to 75 s each on 16 vCPUs, summing to 3.3 min.", "r²SCAN single point, 5 runs: from 47 s (8 atoms, 2,299 k-points) to 3.6 min (8 atoms, 2,288 k-points) on 4 vCPUs (Intel Xeon), summing to 8.1 min.", "r²SCAN single point, 3 runs (40 atoms, 88 k-points, cell with vacuum): 67 to 84 s each on 16 vCPUs (AMD EPYC), summing to 3.6 min.", "Together these used 3.2 vCPU-hours.", "These runs were for 5 cuts of its faces together."]}}